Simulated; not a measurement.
{"formula": "NiMn2Ti3(PO4)6", "space_group": "R3", "property": "phonon spectrum", "method": {"name": "harmonic phonons by finite displacements in r²SCAN+U", "program": "The DFT code for the forces and phonopy 4.13 for the interpolation, with our own scripts for the force constants and sums", "known_error": "In our tests of r²SCAN on magnetic insulators, mostly with a U, the highest optical frequency at Γ, without any longitudinal shift, was typically 1% from the measured one and at worst 35% (17 crystals), and the entropy, which lacks the spins' part, up to 22% too low (4)."}, "notes": ["The force constants are from frozen waves at 4 distinct wavevectors, on a superlattice that is at least 17 Å across.", "The LO–TO splitting is from Born charges and ε∞ found by perturbation theory with PBEsol+U, on the crystal as relaxed in PBEsol+U, with a U of 3.9 eV on Mn and 6.2 eV on Ni, so the longitudinal modes and the highest frequency are less sure than the rest.", "The optical frequencies at Γ are without the shift of the longitudinal modes.", "The sums over the modes are given whether or not the crystal survives to each temperature, and leave out anharmonicity, thermal expansion and the spins' part.", "An instability between the calculated wavevectors could be missed, as could a weak one to a uniform strain.", "The Debye temperature is that of a Debye spectrum with the same mean frequency, and can lie far from the usual one, which rests on the sound waves.", "The dispersion's lines are in the reciprocal axes of the conventional cell, and run from Γ up to the wave that doubles the primitive cell. A point with * is interpolated, which is least sure for the lowest branches, and can make a real mode imaginary. At ζ = 0 the longitudinal modes have their shift for that direction. Only the lowest and the highest modes are listed, and … stands for the rest.", "Wavevectors q are in the reciprocal axes of the conventional cell.", "The remaining notes are on the crystal's structure and ground state.", "In our tests on oxides, the gap in r²SCAN with a U missed measured ones by 0.5 eV on average, and was about as often too wide as too narrow.", "r²SCAN+U can choose the wrong magnetic order, or give one to a crystal that really has none."], "caution": "The crystal's structure or ground state is in some doubt; see the notes after the results.", "structure": {"cell": {"a": 8.566, "c": 20.934}, "sites": [["Ni", "3a", 0, 0, 0.0019], ["Mn", "3a", 0, 0, 0.1403], ["Mn", "3a", 0, 0, 0.6426], ["Ti", "3a", 0, 0, 0.2872], ["Ti", "3a", 0, 0, 0.4977], ["Ti", "3a", 0, 0, 0.7906], ["P", "9b", 0.0003, 0.2932, 0.8961], ["P", "9b", 0.0028, 0.7085, 0.3935], ["O", "9b", -0.0006, 0.1879, 0.8355], ["O", "9b", 0.0035, 0.8117, 0.3331], ["O", "9b", 0.0224, 0.8256, 0.4518], ["O", "9b", 0.0048, 0.1771, 0.5616], ["O", "9b", 0.0292, 0.8339, 0.069], ["O", "9b", 0.1362, 0.4587, 0.6231], ["O", "9b", 0.1736, 0.4804, 0.8888], ["O", "9b", 0.1709, 0.6868, 0.3884]], "relaxed_in": "r²SCAN+U (U = 2.4 eV on Ni, 1.7 eV on Mn and 1.4 eV on Ti)", "starting_structure": "a calculated one from the Materials Project"}, "values": {"has_imaginary_modes": false, "highest_frequency_cm-1": 1286, "optical_frequencies_at_gamma_cm-1": [92, 92, 99, 102, 102, 106, 106, 124, 124, 129, 136, 153, 153, 166, 166, 171, 176, 187, 196, 196, 201, 204, 204, 217, 217, 220, 232, 232, 232, 248, 259, 259, 261, 268, 268, 276, 280, 280, 292, 306, 306, 311, 329, 329, 333, 358, 358, 364, 364, 375, 375, 380, 390, 430, 430, 432, 435, 435, 441, 452, 453, 453, 467, 528, 528, 536, 536, 544, 548, 552, 552, 556, 567, 567, 580, 633, 653, 653, 670, 670, 691, 903, 903, 927, 927, 953, 953, 965, 967, 967, 996, 998, 998, 1023, 1046, 1046, 1061, 1089, 1089, 1149, 1159, 1168, 1212, 1212, 1263], "highest_longitudinal_frequency_at_gamma_cm-1": 1285, "frequencies_at_zone_boundary_cm-1": {"q = (1/2, 0, 1/2)": [62, 72, 87, 90, 91, 97, 100, 103, 109, 112, 120, 124, 131, 139, 153, 158, 162, 167, 173, 179, 182, 186, 187, 189, 198, 200, 211, 215, 223, 227, 230, 235, 238, 243, 259, 267, 268, 276, 282, 285, 294, 302, 307, 313, 325, 337, 340, 347, 348, 353, 357, 364, 371, 377, 400, 411, 425, 430, 431, 435, 442, 447, 448, 452, 466, 467, 530, 532, 536, 542, 544, 549, 550, 556, 566, 571, 572, 576, 646, 647, 658, 670, 673, 682, 902, 915, 923, 949, 952, 957, 965, 970, 984, 1002, 1008, 1009, 1017, 1050, 1058, 1070, 1081, 1138, 1147, 1156, 1180, 1221, 1229, 1266], "q = (0, 1/2, 1)": [73, 81, 88, 90, 92, 100, 102, 108, 112, 115, 117, 123, 127, 130, 132, 138, 149, 158, 167, 170, 173, 187, 196, 202, 204, 207, 214, 219, 223, 227, 240, 242, 247, 252, 264, 264, 272, 274, 283, 288, 300, 304, 309, 312, 320, 327, 331, 341, 346, 350, 359, 367, 370, 377, 389, 403, 422, 428, 430, 435, 441, 446, 450, 454, 459, 471, 523, 530, 534, 536, 547, 552, 556, 560, 561, 568, 572, 587, 645, 654, 662, 666, 673, 683, 903, 914, 922, 946, 951, 953, 967, 971, 978, 1001, 1006, 1011, 1020, 1051, 1054, 1068, 1080, 1126, 1136, 1165, 1184, 1217, 1230, 1273], "q = (0, 0, 3/2)": [74, 74, 84, 84, 104, 104, 106, 109, 109, 113, 113, 121, 135, 136, 136, 148, 170, 173, 173, 178, 189, 189, 191, 194, 201, 201, 209, 223, 228, 228, 240, 240, 243, 254, 254, 257, 268, 268, 275, 279, 279, 300, 308, 308, 309, 329, 329, 330, 354, 354, 358, 358, 397, 397, 405, 407, 407, 434, 435, 435, 442, 444, 444, 446, 458, 493, 536, 536, 539, 539, 540, 555, 556, 556, 569, 572, 576, 576, 652, 652, 666, 666, 671, 683, 902, 902, 926, 926, 950, 950, 969, 969, 983, 1000, 1000, 1012, 1040, 1047, 1047, 1072, 1089, 1089, 1130, 1180, 1206, 1211, 1211, 1286]}, "dispersion_cm-1": {"(ζ, 0, 0)": {"ζ = 0": [0, 0, 0, 92, 93, 99, 102, 102, 106, 107, 124, 128, 129, 137, 153, 153, 166, 169, "…", 1159, 1168, 1212, 1231, 1263], "ζ = 3/4*": [71, 77, 88, 92, 94, 97, 102, 106, 110, 114, 121, 125, 132, 138, 141, "…", 1176, 1189, 1215, 1222, 1279], "ζ = 3/2": [73, 81, 88, 90, 92, 100, 102, 108, 112, 115, 117, 123, 127, 130, 132, "…", 1165, 1184, 1217, 1230, 1273]}, "(ζ, ζ, 0)": {"ζ = 0": [0, 0, 0, 92, 93, 99, 102, 102, 106, 107, 124, 128, 129, 137, 153, 153, 166, 169, "…", 1159, 1168, 1212, 1231, 1263], "ζ = 1/3*": [65, 69, 72, 82, 93, 96, 99, 106, 107, 115, 118, 129, 131, 133, 142, "…", 1163, 1177, 1223, 1227, 1268], "ζ = 1/2": [73, 81, 88, 90, 92, 100, 102, 108, 112, 115, 117, 123, 127, 130, 132, "…", 1165, 1184, 1217, 1230, 1273]}, "(0, 0, ζ)": {"ζ = 0": [0, 0, 0, 92, 92, 99, 102, 102, 106, 106, 124, 124, 129, 137, 153, 153, 166, 166, 171, 178, 187, 196, 196, 202, "…", 1149, 1161, 1200, 1212, 1212, 1285], "ζ = 3/4*": [46, 48, 90, 91, 94, 98, 98, 103, 103, 110, 115, 126, 128, 136, 145, "…", 1179, 1201, 1211, 1212, 1286], "ζ = 3/2": [74, 74, 84, 84, 104, 104, 106, 109, 109, 113, 113, 121, 135, 136, 136, 148, 170, 173, 173, 178, 189, 189, 191, "…", 1130, 1180, 1206, 1211, 1211, 1286]}}, "density_of_states": {"bin_width_cm-1": 100, "percent_of_modes": [6, 17, 16, 13, 10, 11, 6, 0, 0, 9, 7, 4, 3]}, "mean_frequency_cm-1": 488, "mean_frequency_by_element_cm-1": {"Ni": 226, "Mn": 158, "Ti": 337, "P": 643, "O": 507}, "debye_temperature_of_the_mean_frequency_K": 937, "widest_gap_cm-1": 208, "branch_groups": [{"branches": 66, "range_cm-1": [0, 493], "kinetic_energy_percent": {"O": 67, "Ti": 11}}, {"branches": 12, "range_cm-1": [523, 587], "kinetic_energy_percent": {"O": 61, "P": 32}}, {"branches": 6, "range_cm-1": [633, 692], "kinetic_energy_percent": {"O": 60, "P": 31}}, {"branches": 23, "range_cm-1": [900, 1232], "kinetic_energy_percent": {"O": 72, "P": 27}}, {"branches": 1, "range_cm-1": [1262, 1286], "kinetic_energy_percent": {"O": 63, "P": 37}}], "zero_point_energy_meV_per_atom": 90.8, "vibrational_free_energy_meV_per_atom": {"50 K": 91, "100 K": 89, "200 K": 82, "298 K": 68, "600 K": -5, "1000 K": -153}, "vibrational_entropy_J_per_K_mol_atoms": {"50 K": 0.9, "100 K": 3.8, "200 K": 10.4, "298 K": 16.2, "600 K": 29.6, "1000 K": 41.2}, "isochoric_heat_capacity_J_per_K_mol_atoms": {"50 K": 2.3, "100 K": 6.5, "200 K": 12.6, "298 K": 16.3, "600 K": 21.6, "1000 K": 23.5}, "isochoric_specific_heat_at_298_K_J_per_g_K": 0.667, "mean_on_site_force_constant_N_per_m": {"Ni": 215, "Mn": 107, "Ti": 408, "P": 989, "O": 350}, "rms_displacement_along_one_axis_at_298_K_Å": {"Ni": 0.073, "Mn": 0.099, "Ti": 0.066, "P": 0.066, "O": 0.097}, "rms_displacement_along_one_axis_at_0_K_Å": {"Ni": 0.04, "Mn": 0.049, "Ti": 0.038, "P": 0.039, "O": 0.06}, "rms_displacement_by_axis_at_298_K_Å": {"Ni": {"c": 0.068, "perpendicular to c": 0.075}, "Mn": {"c": 0.069, "perpendicular to c": 0.111}, "Ti": {"c": 0.061, "perpendicular to c": 0.068}, "P": {"c": 0.072, "perpendicular to c": 0.063}, "O": {"c": 0.096, "perpendicular to c": 0.098}}}, "ground_state": {"method": "r²SCAN+U", "program": "dft", "energy_above_hull_meV_per_atom": 12, "magnetic_order": "ferromagnetic", "kind_of_order_is_decided_in_this_method": false}, "notes_on_the_results": {"notes": ["The zone's boundary is listed only where a wave doubles the cell. The softest mode there has 50% of its kinetic energy on O, 21% on Mn and 14% on P. O moves furthest.", "The forces are those of its calculated ferromagnetic order at 0 K.", "The remaining notes are on the crystal's structure and ground state.", "The magnetic order is undecided, since the lowest states are too close to rank with confidence."]}, "run_times": {"this_property": ["r²SCAN+U single point, 330 runs (spin-polarised): from 34 s (36 atoms, 4×4×4 k-mesh) to 6.2 min (72 atoms, 32 k-points) on 16 vCPUs, summing to 12 h.", "PBEsol+U single point (36 atoms, 3×3×3 k-mesh, spin-polarised): 55 s on 4 vCPUs (Intel Xeon).", "PBEsol+U single point (36 atoms, 98 k-points, spin-polarised): 17 s on 16 vCPUs (AMD EPYC).", "PBEsol+U relaxation (36 atoms, 3×3×3 k-mesh, spin-polarised, 6 steps): 28 s on 16 vCPUs (Intel Xeon).", "PBEsol+U single point with band energies, 3 runs (36 atoms, 98 k-points, spin-polarised): from 17 s (bands at 3 k-points) to 28 s (bands at 43 k-points) on 16 vCPUs (AMD EPYC), summing to 63 s.", "PBEsol+U DFPT permittivity and Born charges with their ground state (36 atoms, 50 k-points, further k-points of its own for the field's response, spin-polarised): 63 s on 16 vCPUs (AMD EPYC).", "phonopy, phonon spectrum and thermal properties from given force constants (36 atoms): 22 s on 4 vCPUs (Intel Xeon).", "phonopy, phonon density of states from given force constants (36 atoms): 5 s on 4 vCPUs (Intel Xeon).", "phonopy, phonon dispersion from given force constants (36 atoms): 3 s on 4 vCPUs (Intel Xeon).", "Together these used 188 vCPU-hours."]}}